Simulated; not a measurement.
{"formula": "Y3Fe4Ge4", "space_group": "C2/m", "property": "Bader charges", "method": {"name": "r²SCAN, with Bader's analysis of the density", "program": "our DFT code", "known_error": "In our tests on over 100 crystals, our DFT code's and VASP's mean charges of an element differed by 0.01 e in the median, and by about 0.3 e at most, in perchlorates, where our DFT code's match a calculation with all the electrons."}, "notes": ["Sites are numbered by element in the order of the structure's list, and are given only where an element's atoms differ by 0.05 e or more.", "A Bader charge is not an oxidation state: in a salt it's usually smaller, and in an alloy it also counts how the atoms share the space.", "Our own script averages the atoms' charges, and gives any maximum of the density on a bond between two like atoms of a non-metal or metalloid to those atoms.", "Electrons between the atoms, as in an electride, count as an atom's unless the density has a maximum there.", "The remaining notes are on the crystal's structure and ground state.", "r²SCAN puts the magnetic metals Cr, Fe and Co too low in energy beside many of their compounds, so one that has been made can seem unstable, most of all where that element is among its competing phases.", "r²SCAN can give a metal moments that are too large, or that the real one lacks, and can choose the wrong order."], "caution": "The crystal's structure or ground state is in some doubt; see the notes after the results.", "structure": {"cell": {"a": 15.116, "b": 4.215, "c": 6.821, "beta": 116}, "sites": [["Y", "2a", 0, 0, 0], ["Y", "4i", 0.1272, 0, 0.6073], ["Fe", "4i", 0.3185, 0, 0.0061], ["Fe", "4i", 0.3338, 0, 0.667], ["Ge", "4i", 0.2221, 0, 0.2348], ["Ge", "4i", 0.4945, 0, 0.2996]], "relaxed_in": "r²SCAN", "starting_structure": "a calculated one from the Alexandria database"}, "values": {"mean_charges_e": {"Y": 1.63, "Fe": -0.02, "Ge": -1.2}, "charges_of_unlike_sites_e": {"Y1": 1.7, "Y2": 1.59, "Fe1": 0.03, "Fe2": -0.08, "Ge1": -1.04, "Ge2": -1.35}, "mean_basin_volumes_Å3": {"Y": 15.2, "Fe": 14.8, "Ge": 22.6}}, "ground_state": {"method": "r²SCAN", "program": "our DFT code", "energy_above_hull_meV_per_atom": 52, "magnetic_order": "antiferromagnetic"}, "notes_on_the_results": {"notes": ["The remaining notes are on the crystal's structure and ground state.", "In its magnetic order, a distortion strains the crystal by up to 0.3% and shifts atoms by up to 0.05 Å, which is averaged out in the structure that is given."]}, "run_times": {"this_property": ["Our DFT code, r²SCAN single point with Bader charges (22 atoms, 252 k-points, spin-polarised): 2.1 min on 16 vCPUs (AMD EPYC)."]}}